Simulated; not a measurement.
{"formula": "Y2TaPd9", "space_group": "P4/mmm", "property": "optical response and colour of a metal", "method": {"name": "r²SCAN", "program": "dft", "known_error": "In our tests on 21 metals, its reflectance near 633 nm missed the measured one by 4 percentage points in the median, but by 19 to 28 in copper, TiN and AuAl₂, and in an earlier test by 38 in VN."}, "notes": ["The spectrum is that of independent particles, without local fields or spin–orbit coupling. The free electrons' damping isn't calculated, but taken as 0.1 eV. The transitions between bands are smeared by 0.1 eV, and their lifetimes, which would smooth peaks and dips, are left out.", "A reflectance is a flat surface's at normal incidence, and the colour is that of its mirror reflection in daylight. They and ε are means over polarisations. The film is free-standing and has that mean ε, and the sunlight is AM1.5G. The sphere is far smaller than the wavelength, and a value for a range is a mean over photon energy. The dip is the lowest clear local minimum from 390 to 750 nm, and its place is only rough.", "The lowest plasmon is taken as the first energy at which ε₁ rises through zero with an ε₂ under 2, or under 5 if that zero is sharp. The strongest peak of energy loss can lie far higher. Over 8 eV ε₁ often grazes zero, so the plasmon can be many eV wide, and another zero could have counted. Its energy hasn't been tested against measurement."], "values": {"unscreened_plasma_energy_of_free_electrons_eV": 3.24, "polarisation_of_plasmon_and_onset": "none, as they are those of the mean ε", "lowest_plasmon_eV": 9.62, "interband_onset_eV": null, "reflectance_percent": {"450 nm": 54, "550 nm": 58, "633 nm": 60, "650 nm": 60}, "permittivity_at_633_nm": {"ε1": 13, "ε2": 38}, "dip_in_reflectance": {"wavelength_nm": 450, "reflectance_percent": 54}, "interband_ε2": {"0.5 eV": 3.7, "0.75 eV": 4.6, "1 eV": 10, "1.25 eV": 13, "1.5 eV": 21, "2 eV": 38, "3 eV": 23, "5 eV": 8.7}, "colour_CIELAB": {"L*": 81, "a*": 1, "b*": 4, "C*": 4}, "sunlight_absorbed_by_an_opaque_piece_percent": 46, "daylight_through_a_10_nm_film_percent": 14, "width_of_hyperbolic_range_eV": 0.0, "absorption_of_a_small_sphere_in_water_um2_per_um3": {"400 to 700 nm": 9.1, "700 to 1350 nm": 1.8}, "mean_interband_ε2_from_800_to_2500_nm": 10}, "structure": {"cell": {"a": 4.032, "c": 12.148}, "sites": [["Y", "2g", 0, 0, 0.3331], ["Ta", "1a", 0, 0, 0], ["Pd", "1c", 0.5, 0.5, 0], ["Pd", "2e", 0, 0.5, 0.5], ["Pd", "2h", 0.5, 0.5, 0.3254], ["Pd", "4i", 0, 0.5, 0.1523]], "relaxed_in": "r²SCAN", "starting_structure": "a calculated one from the Alexandria database"}, "ground_state": {"method": "r²SCAN", "program": "dft", "energy_above_hull_meV_per_atom": 0, "magnetic_order": "none"}, "notes_on_the_results": {"notes": ["The mean ε₁ first rises through zero at 0.60 eV, but with an ε₂ of 7.9 that is too damped to count as a plasmon. The lowest zero that is sharp, or has little loss, is the plasmon at 9.62 eV.", "Up to 8 eV, the mean ε₂ of the transitions between bands has a local peak of 39 at 1.9 eV. It is already over 1 at 0.3 eV, the lowest energy that is looked at, so no onset is given. A clear window, in which it stays under 1 just above the plasmon, is looked for only where the plasmon lies under 5 eV.", "Between 0.5 and 5 eV, a small sphere of it in water absorbs with its most prominent peak at 0.58 eV, where its cross-section for each volume is 6.9 μm² per μm³ and ε is −4.4 + 8.2i for the polarisation that absorbs most. By 5 eV that cross-section has risen further, to 62. The sphere's plasmon needs ε₁ near −3.5 and a small ε₂.", "From 2.53 eV to 2.66 eV, ε₁ is negative for one polarisation and positive for another, and that is the widest of several such stretches. But to count as hyperbolic it has to be larger in size than ε₂ in both, and no such range is 0.05 eV wide. Within that stretch it comes nearest at 2.60 eV, where ε is −0.26 + 25i across c and 7.4 + 21i along c."]}, "run_times": {"this_property": ["r²SCAN single point with independent-particle optics (12 atoms, 324 k-points, 162-point k-mesh for the optics, 219 bands, k·p interpolation between the k-points): 3.6 min on 4 vCPUs (AMD EPYC)."]}}